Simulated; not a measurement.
{"formula": "Cd(BH4)2", "space_group": "P4_2nm", "property": "large polarons", "method": {"name": "r²SCAN, by Fröhlich's model and Feynman's solution of it, from the band masses, the Born charges and the vibrations at Γ", "program": "dft", "known_error": "In our tests on six simple semiconductors and halides, the electrons' coupling lay within 20% of the value that follows from measurements in five (listed by Devreese, arXiv:cond-mat/0004497) and was half of it in CuCl (whose measured phonon we took from memory), and holes, edges of d or f bands and compounds of Pb, Bi or Po weren't tested."}, "notes": ["The remaining notes are on the crystal's structure and ground state.", "The gap in r²SCAN is typically 20 to 30% too narrow, by our tests."], "structure": {"cell": {"a": 6.014, "c": 5.771}, "sites": [["Cd", "2a", 0, 0, 0], ["B", "4c", 0.2291, 0.2291, 0.2683], ["H", "4c", 0.2042, 0.2042, 0.4733], ["H", "4c", 0.3669, 0.3669, 0.2016], ["H", "8d", 0.054, 0.3017, 0.1892]], "relaxed_in": "r²SCAN", "starting_structure": "a calculated one from the Materials Project"}, "values": {"electron_frohlich_coupling": null, "electron_polaron_binding_meV": null, "electron_polaron_mass_m_e": null, "hole_frohlich_coupling": null, "hole_polaron_binding_meV": null, "hole_polaron_mass_m_e": null, "mean_longitudinal_polar_phonon_meV": null}, "ground_state": {"method": "r²SCAN", "program": "dft", "energy_above_hull_meV_per_atom": 34, "magnetic_order": "none"}, "notes_on_the_results": {"notes": ["A vibration at Γ is imaginary, at 163i cm⁻¹, so the crystal would distort. That vibration's kinetic energy is 94% H. The model can't be solved with that vibration. ε∞, which doesn't depend on the vibrations, is 2.97."]}, "run_times": {"this_property": ["r²SCAN DFPT Γ-point phonons, permittivity and Born charges with their ground state (22 atoms, 48 k-points, further k-points of its own for the field's response): 46 s on 16 vCPUs (Intel Xeon).", "r²SCAN single point with band energies (22 atoms, 48 k-points, bands at 49 k-points): 4 s on 16 vCPUs (AMD EPYC).", "r²SCAN single point with band energies, 3 runs (22 atoms, 48 k-points, bands at 3 k-points): 9 to 11 s each on 4 vCPUs (Intel Xeon), summing to 29 s.", "Together these used 15 vCPU-minutes."]}}